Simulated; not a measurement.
{"formula": "VPt6Al", "space_group": "P4/mmm", "property": "magnetocrystalline anisotropy and orbital moments", "method": {"name": "r²SCAN with spin–orbit coupling, in the projected form, by second variation, summed by tetrahedra", "program": "dft", "known_error": "On 20 ferromagnetic metals in our tests, given their measured structures and orders, it had the measured easy direction for 16 and the anisotropy constant within a factor of two for 10, but another order can reverse its sign. r²SCAN has no unique form for spins that can tilt. On 60 random magnets with small cells, in the DFT code but with smearing, older PAW data and coarser k-meshes, the spin–orbit part in its multicollinear form, which we trust less, differed from the projected form's by a median of 21%, and had the other sign for 6. In the projected form, second variation came within 10% of self-consistent runs for 56 of the 58 of those that had both."}, "notes": ["In the calculated order, spins are parallel out to 5.50 Å, and opposed in 1/3 of the V–V pairs at 7.78 Å and in half at 8.70 Å. The real crystal's pattern can be another.", "With so heavy an element, second variation can be a third off a self-consistent result.", "The anisotropy is for 0 K, and includes the dipolar energy. We haven't tested the orbital moments against measurements.", "An element's sites are numbered as they come in the structure.", "The remaining notes are on the crystal's structure and ground state.", "r²SCAN can give a metal moments that are too large, or that the real one lacks, and can choose the wrong order."], "structure": {"cell": {"a": 3.891, "c": 7.789}, "sites": [["V", "1a", 0, 0, 0], ["Pt", "1c", 0.5, 0.5, 0], ["Pt", "1d", 0.5, 0.5, 0.5], ["Pt", "4i", 0, 0.5, 0.2476], ["Al", "1b", 0, 0, 0.5]], "relaxed_in": "r²SCAN", "starting_structure": "a calculated one from the Alexandria database"}, "values": {"anisotropy_constant_MJ_per_m3": 1.6, "anisotropy_energy_meV_per_magnetic_atom": 1.2, "easy_axis": "c", "direction_is_clear_of_the_k_point_error": true, "orbital_moments_μB": {"spins along c": {"V": 0.047, "Pt1": 0.051, "Pt3": 0.017}, "spins along a": {"V": 0.04, "Pt1": 0.037, "Pt3": 0.012}}}, "ground_state": {"method": "r²SCAN", "program": "dft", "energy_above_hull_meV_per_atom": 0, "magnetic_order": "antiferromagnetic"}, "notes_on_the_results": {"notes": ["Spin–orbit coupling is added to the collinear state by second variation. In r²SCAN the spin moments within atomic spheres are V ±1.40, Pt1 ±0.05 μB.", "The easy axis is c. Spins at right angles to it, along a, cost 1.18 meV per magnetic atom more, so K = 1.60 MJ/m³, to within about 0.06 from the k-points and how they are summed.", "In meV per magnetic atom, the energy along a less that along c is made of +1.12 from spin–orbit coupling in second variation with smearing, +0.07 from removing the smearing and −0.01 from the dipolar fields between the atoms (without a sample's shape). Half the change in each element's spin–orbit energy is V −0.07, Pt +1.27, Al +0.00. That splits what two elements cause together equally between them, and would add up to the first part if second order were exact.", "Orbital moments are means over a site's atoms, projected on orthogonalised (Löwdin) atomic orbitals, in second variation, and positive where parallel to the atom's spin.", "The dipolar part is summed over the spin density of the run without spin–orbit coupling. It leaves out each atom's field on itself, taking an atom to be all the points that lie nearest to it.", "In its projected form, r²SCAN sees the spin density only along the direction that is being tested, so a tilt of the spins away from that direction has no exchange field.", "The finest k-mesh has 1,600 points. The directions' energies are summed on it by tetrahedra, which have no smearing but converge more slowly with the k-mesh. The density, the spin and orbital moments and the elements' shares have a Gaussian smearing of 0.1 eV. The PAW data and the cutoff, of 627 eV, are the defaults of the DFT code."]}, "run_times": {"this_property": ["r²SCAN single point (16 atoms, 200 k-points, spin-polarised): 92 s on 8 vCPUs (Intel Xeon).", "NumPy and SciPy, dipolar sum over the spin density: 18 s on 8 vCPUs (Intel Xeon).", "r²SCAN single point with force-theorem magnetic anisotropy, continued from the converged state (16 atoms, 200 k-points, 1,600-point k-mesh for the non-self-consistent bands, spin-polarised): 15 min on 8 vCPUs (Intel Xeon).", "Together these used 2.2 vCPU-hours."]}}